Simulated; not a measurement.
{"material": "amorphous SiO₂/largely crystalline HfO₂ with an oxide layer of 75% Sc and 25% P", "family": "dipole layers between amorphous silica and largely crystalline hafnia", "design": {"dopant": "P", "codopant": "Sc", "share": 75}, "added_cations_1e14_per_cm2": {"P": 1.81, "Sc": 5.44}, "method": "Learned potentials made this structure. NEP89 quenched the two films, and PET-MAD relaxed them, and then, with every mass set to 25 u, melted the middle of the stack at 5000 K, held it at 3200 K for 4.5 ps, cooled it to 1400 K in 9 ps and then to 100 K, and relaxed it. r²SCAN at 500 eV (PAW, Γ point, dipole correction) then relaxed it for up to 12 steps, towards 0.12 eV/Å. Atoms tagged 0 stayed where the potentials put them, and those tagged 2 moved as one body. The undoped stacks' and crystalline oxides' values were calculated beforehand in the DFT code, with the same PAW files. A threshold shift is the vacuum step of a blank, which is the same stack with a layer of HfO₂, less this stack's. In trials with P alone, no chain of bonds joined the silica to the hafnia in 3 of 16 cells. The shift of such a cell is that of two separate faces with the oxide between them, and not of a bonded gate stack.", "check_against_measurements": "This method missed its check: for six elements, differences between mean shifts were 0.32 V off, where 0.25 was allowed and predicting no change gives 0.44. That supports a large change's direction, and not its size. The other quantities are unchecked. No measured shift was compared for P. Measured with Sc alone, in other stacks: −0.05 V for a whole film of its oxide, with fixed charge taken out (Adachi et al., ECS Transactions 11(4), 157, 2007).", "limits": "There is no silicon channel, gate metal or fixed charge, and the layer was put at the interface by hand. The potentials have no explicit long-range electrostatics. PET-MAD's energies favour large dipoles more than r²SCAN's do, so it probably exaggerates differences between layers. The slab's free faces can set its gap. The melt's height is fixed by an assumed volume for each oxide, which the added thickness mostly repeats.", "note": "This is one small glass. Its step scatters from glass to glass by 0.6 to 1.2 V, depending on the layer, so only the mean of many is a prediction. A state's shares are as the DFT code divides it among the atoms, and another division would give other shares.", "zero_of_the_shifts": "The blank only adds HfO₂ to HfO₂, which should shift nothing, yet its vacuum step lies 0.26 ± 0.05 V from that of the stack with no layer, for an unknown cause. So the zero of these shifts is unsure by about that much, and those from the blank were mostly more negative than the measured ones. This layer's mean shift is negative from the blank and positive from the stack with no layer, so the calculation doesn't show which way it moves a threshold.", "threshold_shift_of_all_cells_V": {"mean": -0.219, "standard_error": 0.077, "cells": 128, "mean_from_the_stack_with_no_layer": 0.046}, "r2SCAN": {"vacuum_step_hafnia_less_silica_eV": -0.777, "slab_gap_eV": 4.316, "highest_filled_state_shares": {"O": 0.96, "Si": 0.0, "Hf": 0.04, "Sc": 0.0, "P": 0.0}, "lowest_empty_state_shares": {"O": 0.43, "Si": 0.0, "Hf": 0.4, "Sc": 0.17, "P": 0.0}, "threshold_shift_V": -0.107, "largest_force_left_eV_per_angstrom": 0.17, "dopants": {"P": {"effective_coordination_number": 3.97, "oxygen_bond_angstrom": 1.532, "share_of_its_oxygens_on_Si": 0.12, "share_of_its_oxygens_on_Hf": 0.75}, "Sc": {"effective_coordination_number": 4.67, "oxygen_bond_angstrom": 2.041, "share_of_its_oxygens_on_Si": 0.27, "share_of_its_oxygens_on_Hf": 0.69}}, "Si_O_Si_bridges": 44, "oxygens_on_one_Si": 8, "O_O_bonds": 0}, "structure_from_the_learned_potentials": {"cell_angstrom": [10.5, 10.5, 29.0], "elements": "O Si O O O O Si O O O Si O O Si O O Si Si Si O O Si O O O Si Si O Si O O O Si O O Si Si O O Si O Si O Si O O O O Si Si O O Si O O Si O O Si O O O O O O O Si O O O Si O O O Hf O O O O O Hf O O Hf O O Hf O O O Hf O O O Hf O O O Hf O Hf O O O O O O O O O O O Hf O O Hf Hf Hf O O Hf O O Hf Hf Hf Hf Hf Hf Hf O O O Hf Hf Hf O O O O O O Hf O Sc O Sc O P O O Sc Sc O O O O Sc Sc O O P O O O O", "tags": "0100100010110011011101001011001101001001100010000001001000010111011011111122122211121122122121122121112221121222221121222221212221111111211112121111111111111111111111", "positions_angstrom": [[7.891, 5.193, 6.369], [9.17, 3.098, 9.796], [6.822, 0.282, 8.098], [1.609, 0.13, 8.049], [2.313, 1.154, 10.078], [0.536, 1.276, 5.927], [8.693, 3.921, 7.033], [8.406, 7.182, 8.07], [3.275, 9.665, 11.679], [0.491, 7.145, 7.962], [8.789, 6.42, 11.543], [8.003, 1.948, 9.779], [2.058, 3.404, 5.419], [9.74, 7.282, 9.008], [9.82, 6.274, 10.275], [6.725, 8.704, 10.074], [4.563, 2.6, 8.307], [2.42, 8.36, 11.279], [2.487, 5.454, 11.589], [7.288, 6.222, 10.965], [5.439, 8.671, 7.802], [9.865, 9.052, 11.27], [3.94, 5.146, 5.28], [1.858, 6.798, 5.689], [2.644, 5.481, 9.966], [4.308, 0.776, 5.978], [6.138, 7.403, 10.921], [0.901, 8.754, 11.643], [6.03, 9.64, 8.952], [7.02, 7.79, 5.896], [7.665, 1.61, 13.258], [4.204, 1.579, 11.836], [7.302, 1.797, 8.364], [9.72, 8.797, 9.669], [4.41, 7.724, 5.534], [0.564, 7.515, 6.366], [8.794, 0.424, 13.285], [9.622, 7.086, 5.738], [4.414, 2.258, 5.23], [4.491, 3.117, 11.395], [9.368, 10.489, 11.827], [1.221, 1.483, 8.851], [6.127, 2.892, 8.405], [3.434, 6.524, 6.016], [5.879, 3.613, 12.085], [3.928, 3.719, 7.353], [5.436, 10.142, 5.621], [4.317, 1.161, 7.57], [8.194, 6.815, 6.489], [3.628, 3.622, 5.764], [8.135, 2.38, 7.08], [2.844, 6.99, 12.07], [0.884, 2.815, 6.348], [3.536, 6.479, 7.626], [10.407, 2.046, 9.573], [1.424, 10.497, 6.427], [8.848, 4.271, 8.593], [2.868, 0.084, 5.691], [5.616, 8.594, 6.185], [9.099, 3.727, 11.239], [0.703, 9.109, 6.108], [4.639, 2.614, 14.645], [3.564, 4.302, 12.136], [4.855, 10.48, 9.787], [10.112, 3.799, 6.259], [4.145, 3.059, 9.817], [3.481, 6.695, 9.233], [1.507, 2.741, 7.864], [4.93, 6.775, 10.005], [8.948, 7.96, 12.052], [3.636, 0.462, 10.774], [2.676, 8.054, 9.686], [4.62, 8.148, 17.938], [1.354, 6.565, 14.608], [10.073, 0.642, 22.241], [8.325, 10.026, 21.954], [9.749, 5.326, 15.923], [6.573, 9.704, 23.766], [8.324, 7.302, 21.762], [8.32, 2.053, 21.754], [0.137, 5.091, 13.986], [6.587, 3.28, 20.025], [8.52, 2.392, 18.766], [4.822, 8.556, 23.343], [9.623, 6.09, 20.017], [6.672, 5.744, 20.072], [1.321, 8.558, 23.346], [1.321, 4.78, 21.956], [3.196, 8.403, 19.938], [4.822, 10.027, 21.951], [8.322, 3.304, 23.34], [5.456, 10.09, 14.857], [8.323, 4.777, 21.954], [5.154, 0.208, 17.934], [6.464, 6.935, 17.77], [3.073, 2.011, 23.71], [3.077, 7.262, 23.719], [6.37, 7.635, 15.938], [6.572, 5.891, 22.245], [4.651, 2.749, 18.591], [8.665, 7.961, 19.845], [9.281, 3.378, 14.224], [4.82, 4.779, 21.955], [6.569, 7.263, 23.714], [6.571, 2.011, 23.708], [1.12, 7.631, 18.623], [1.873, 2.912, 18.122], [4.818, 7.304, 21.759], [3.155, 0.382, 20.057], [4.82, 2.053, 21.754], [10.068, 2.01, 23.713], [1.322, 10.028, 21.953], [3.072, 0.642, 22.239], [1.319, 7.306, 21.764], [9.956, 9.374, 20.163], [8.271, 4.343, 19.603], [8.324, 8.556, 23.345], [4.336, 9.505, 16.41], [3.071, 9.704, 23.766], [1.318, 2.055, 21.756], [4.821, 3.304, 23.34], [10.074, 9.702, 23.77], [10.069, 7.26, 23.722], [10.381, 6.124, 17.766], [10.072, 5.894, 22.248], [3.056, 1.4, 18.278], [1.32, 3.306, 23.342], [6.574, 0.64, 22.238], [3.071, 5.894, 22.247], [6.514, 1.745, 18.661], [10.017, 4.293, 18.387], [1.097, 5.051, 12.251], [6.785, 8.35, 19.26], [8.13, 3.838, 16.2], [3.117, 6.884, 18.663], [4.946, 4.454, 19.673], [6.571, 4.452, 23.768], [4.823, 5.683, 18.092], [1.032, 0.475, 18.622], [6.906, 4.241, 14.662], [2.912, 0.269, 16.634], [10.071, 4.451, 23.77], [1.42, 9.41, 19.782], [3.07, 4.452, 23.77], [5.028, 9.491, 19.695], [3.203, 5.515, 20.1], [6.151, 1.496, 14.81], [5.881, 7.8, 12.462], [2.595, 6.561, 15.512], [8.191, 9.742, 14.155], [8.72, 7.264, 17.898], [7.793, 3.65, 12.704], [6.62, 8.542, 14.179], [2.063, 6.064, 16.91], [3.666, 5.624, 14.984], [10.207, 1.059, 14.027], [7.018, 2.126, 16.537], [4.911, 4.338, 14.053], [0.076, 2.238, 18.228], [7.418, 4.914, 17.704], [9.919, 2.265, 16.24], [10.374, 2.388, 14.779], [3.122, 7.983, 15.659], [6.47, 0.434, 20.134], [8.948, 5.596, 12.94], [1.124, 3.203, 14.534]]}, "structure_after_r2SCAN": {"cell_angstrom": [10.5, 10.5, 29.0], "elements": "O Si O O O O Si O O O Si O O Si O O Si Si Si O O Si O O O Si Si O Si O O O Si O O Si Si O O Si O Si O Si O O O O Si Si O O Si O O Si O O Si O O O O O O O Si O O O Si O O O Hf O O O O O Hf O O Hf O O Hf O O O Hf O O O Hf O O O Hf O Hf O O O O O O O O O O O Hf O O Hf Hf Hf O O Hf O O Hf Hf Hf Hf Hf Hf Hf O O O Hf Hf Hf O O O O O O Hf O Sc O Sc O P O O Sc Sc O O O O Sc Sc O O P O O O O", "tags": "0100100010110011011101001011001101001001100010000001001000010111011011111122122211121122122121122121112221121222221121222221212221111111211112121111111111111111111111", "positions_angstrom": [[7.891, 5.193, 6.369], [9.177, 3.106, 9.79], [6.822, 0.282, 8.098], [1.609, 0.13, 8.049], [2.3, 1.138, 10.084], [0.536, 1.276, 5.927], [8.693, 3.921, 7.033], [8.406, 7.182, 8.07], [3.246, 9.647, 11.675], [0.491, 7.145, 7.962], [8.765, 6.409, 11.498], [8.004, 1.963, 9.776], [2.058, 3.404, 5.419], [9.74, 7.282, 9.008], [9.84, 6.284, 10.271], [6.722, 8.674, 10.046], [4.563, 2.6, 8.307], [2.395, 8.343, 11.27], [2.435, 5.448, 11.561], [7.293, 6.17, 10.865], [5.439, 8.671, 7.802], [9.844, 9.037, 11.214], [3.94, 5.146, 5.28], [1.858, 6.798, 5.689], [2.593, 5.478, 9.938], [4.308, 0.776, 5.978], [6.13, 7.338, 10.831], [0.867, 8.717, 11.627], [6.03, 9.64, 8.952], [7.02, 7.79, 5.896], [7.621, 1.631, 13.006], [4.207, 1.551, 11.817], [7.302, 1.797, 8.364], [9.726, 8.802, 9.616], [4.41, 7.724, 5.534], [0.564, 7.515, 6.366], [8.754, 0.464, 13.099], [9.622, 7.086, 5.738], [4.414, 2.258, 5.23], [4.422, 3.099, 11.372], [9.32, 10.489, 11.657], [1.221, 1.483, 8.851], [6.127, 2.892, 8.405], [3.434, 6.524, 6.016], [5.804, 3.63, 12.02], [3.928, 3.719, 7.353], [5.436, 10.142, 5.621], [4.317, 1.161, 7.57], [8.194, 6.815, 6.489], [3.628, 3.622, 5.764], [8.135, 2.38, 7.08], [2.828, 6.973, 12.048], [0.884, 2.815, 6.348], [3.536, 6.479, 7.626], [10.408, 2.049, 9.568], [1.424, 10.497, 6.427], [8.848, 4.271, 8.593], [2.868, 0.084, 5.691], [5.616, 8.594, 6.185], [9.105, 3.778, 11.212], [0.703, 9.109, 6.108], [4.511, 2.61, 14.49], [3.476, 4.265, 12.087], [4.852, 10.46, 9.791], [10.112, 3.799, 6.259], [4.096, 3.031, 9.796], [3.452, 6.679, 9.221], [1.507, 2.741, 7.864], [4.923, 6.715, 9.932], [8.883, 7.966, 11.981], [3.62, 0.434, 10.766], [2.674, 8.051, 9.679], [4.695, 8.204, 17.76], [1.174, 6.668, 14.556], [10.012, 0.782, 21.829], [8.265, 10.166, 21.542], [9.715, 5.177, 15.852], [6.513, 9.844, 23.354], [8.264, 7.442, 21.35], [8.26, 2.192, 21.342], [0.058, 5.09, 13.93], [6.5, 3.338, 19.629], [8.341, 2.64, 18.091], [4.762, 8.696, 22.931], [9.544, 6.275, 19.659], [6.565, 5.827, 19.679], [1.261, 8.698, 22.934], [1.261, 4.919, 21.544], [3.122, 8.471, 19.589], [4.762, 10.166, 21.539], [8.261, 3.443, 22.928], [5.384, 10.025, 14.5], [8.262, 4.917, 21.542], [5.076, 0.238, 17.544], [6.469, 6.988, 17.556], [3.013, 2.151, 23.298], [3.016, 7.402, 23.307], [6.252, 7.715, 15.711], [6.512, 6.031, 21.833], [4.544, 2.792, 18.195], [8.664, 8.176, 19.468], [9.208, 3.352, 14.092], [4.76, 4.918, 21.543], [6.509, 7.403, 23.302], [6.511, 2.151, 23.296], [1.054, 7.737, 18.26], [1.851, 2.907, 17.478], [4.758, 7.443, 21.347], [3.127, 0.47, 19.64], [4.76, 2.192, 21.342], [10.008, 2.15, 23.301], [1.261, 10.167, 21.541], [3.011, 0.782, 21.827], [1.258, 7.445, 21.352], [9.922, 9.623, 19.793], [8.163, 4.399, 19.304], [8.263, 8.695, 22.933], [4.373, 9.418, 16.116], [3.01, 9.844, 23.354], [1.258, 2.194, 21.344], [4.76, 3.443, 22.928], [10.014, 9.842, 23.358], [10.009, 7.4, 23.31], [10.324, 6.129, 17.634], [10.011, 6.033, 21.836], [2.997, 1.379, 17.77], [1.26, 3.445, 22.93], [6.514, 0.78, 21.826], [3.01, 6.033, 21.835], [6.372, 1.804, 18.239], [10.119, 4.302, 18.458], [1.03, 5.091, 12.201], [6.778, 8.459, 19.006], [8.091, 3.688, 16.071], [3.084, 6.994, 18.253], [4.84, 4.502, 19.286], [6.511, 4.591, 23.356], [4.786, 5.718, 17.702], [1.033, 0.578, 18.248], [6.836, 4.222, 14.514], [2.871, 0.1, 16.237], [10.011, 4.59, 23.358], [1.388, 9.506, 19.412], [3.01, 4.591, 23.358], [4.961, 9.56, 19.388], [3.133, 5.615, 19.694], [6.008, 1.441, 14.432], [5.833, 7.687, 12.365], [2.408, 6.441, 15.438], [8.173, 9.812, 14.015], [8.683, 7.379, 17.569], [7.712, 3.696, 12.621], [6.662, 8.538, 13.971], [1.882, 5.826, 16.78], [3.414, 5.548, 14.761], [10.188, 1.083, 13.765], [6.861, 2.014, 16.148], [4.847, 4.347, 13.996], [0.113, 2.363, 17.954], [7.447, 5.022, 17.412], [9.885, 2.157, 16.02], [10.338, 2.367, 14.579], [3.04, 7.765, 15.872], [6.426, 0.531, 19.733], [8.874, 5.633, 12.919], [1.067, 3.205, 14.348]]}, "run_times": ["melt and quench of 2 cells with the learned potential PET-MAD, 64 runs (166 atoms): 2,189 to 5,757 s each on 4 vCPUs (AMD EPYC, Intel Xeon).", "r²SCAN relaxation, 128 runs (166 atoms): 149 to 872 s each on 16 vCPUs (AMD EPYC, Intel Xeon).", "HSE06 single point, 4 runs (166 atoms): 520 to 951 s each on 16 vCPUs (AMD EPYC, Intel Xeon)."]}